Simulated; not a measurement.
{"formula": "LaAu4As", "space_group": "F-43m", "property": "orbital make-up of the electronic states", "method": {"name": "r²SCAN, with Löwdin's projections of the states", "program": "our DFT code", "known_error": "In our tests on 61 crystals, our DFT code and VASP agreed within 0.05 eV on a centre and 1 point on a share nine times in ten, but another choice of orbitals often changes a share by 10 to 60% of itself, and typically moves a centre by 0.1 eV, or by 0.3 for an early metal's d and 0.7 for a metal's p."}, "notes": ["Our DFT code projects the states on free atoms' orbitals, made orthogonal by Löwdin's method, and our own script averages over energy, so counts and shares are approximate.", "A shell's centre is the mean energy of the middle 80% of its filled states, over all its element's atoms, and its marks are the means around their 10% and 90% points. Its count includes its share of the bonds, so a formally empty shell has one too.", "Energies are from the Fermi level, and states are counted down to −12 eV, or −17 for La 5d, As 4s and As 4p. A shell may have gaps between its marks, so its centre is a mean and needn't be a level. Weight in a distant band can pull a mark far out, and the centre too.", "Densities of states are of both spins, and are converged to about 5%, except beside narrow peaks and in dips. Those at the Fermi level are averaged over about 0.1 eV, so beside a steep edge they take in its tail.", "The rest of the states lies in shells that aren't named, such as most elements' outer s, or in no orbital, as between the atoms. Most metals' empty p shells aren't projected on, so their neighbours' counts and shares take in part of that weight.", "The d shell of La is wide enough to take in part of the neighbours' states, so its weight in the filled states and at the Fermi level can be too high.", "The f shell of La is empty in the free atom, so its count is mixed in from other states, and its weight in the filled states and at the Fermi level depends much on the projection.", "These states are calculated without spin–orbit coupling, which would split Au 5d."], "caution": "The crystal's structure or ground state is in some doubt; see the notes after the results.", "structure": {"cell": {"a": 7.942}, "sites": [["La", "4a", 0, 0, 0], ["Au", "16e", 0.6247, 0.6247, 0.6247], ["As", "4c", 0.25, 0.25, 0.25]], "relaxed_in": "r²SCAN", "starting_structure": "a calculated one from the Alexandria database"}, "values": {"filled_shells": {"La 5d": {"electrons_per_atom": 2.0, "centre_eV": -3.86, "lower_mark_eV": null, "upper_mark_eV": -0.9}, "La 4f": {"electrons_per_atom": 0.2, "centre_eV": -2.65, "lower_mark_eV": -5.8, "upper_mark_eV": -0.5}, "Au 5d": {"electrons_per_atom": 9.7, "centre_eV": -4.82, "lower_mark_eV": -6.5, "upper_mark_eV": -3.1}, "As 4s": {"electrons_per_atom": 1.8, "centre_eV": -10.35, "lower_mark_eV": -11.1, "upper_mark_eV": -4.7}, "As 4p": {"electrons_per_atom": 3.8, "centre_eV": -2.4, "lower_mark_eV": -5.9, "upper_mark_eV": -0.6}}, "states_at_the_fermi_level_per_eV_per_atom": 0.052, "mean_states_per_eV_per_atom_in_ranges_from_the_fermi_level": {"−1.5 to 0 eV": 0.41, "−0.3 to 0 eV": 0.16, "0 to 0.3 eV": 0.15, "0 to 1.5 eV": 0.51}, "shares_at_the_fermi_level_percent": {"As 4p": 31, "La 5d": 24, "Au 5d": 9, "La 4f": 3, "As 4s": 1, "the rest": 32}, "states_at_the_fermi_level_per_eV_per_atom_of_its_element": {"La 5d": 0.076, "La 4f": 0.011, "Au 5d": 0.007, "As 4s": 0.003, "As 4p": 0.095}}, "ground_state": {"method": "r²SCAN", "program": "our DFT code", "energy_above_hull_meV_per_atom": 145, "magnetic_order": "none"}, "notes_on_the_results": {"notes": ["Part of La 5d lies far down, among the s bands, which pull its lower mark down to −7.7 eV, so that isn't given as a value.", "Within 1.5 eV of the Fermi level the density of states, per eV and atom and averaged over about 0.1 eV, is highest (1.05) at −1.30 eV. It stays above half of that from −1.88 to −1.18 eV, which reaches beyond those 1.5 eV. Within 1.5 eV of the Fermi level it is lowest (0.048) at +0.05 eV.", "The remaining notes are on the crystal's structure and ground state.", "The ground state's bands, in r²SCAN, touch or overlap only slightly, and that functional can close a real gap."]}, "run_times": {"this_property": ["Our DFT code, r²SCAN single point with density of states (6 atoms, 7×7×7 k-mesh, 14×14×14 k-mesh for the density of states): 46 s on 4 vCPUs (Intel Xeon)."]}}